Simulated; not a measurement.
{"formula": "CaRuIrGa2", "space_group": "P4/nmm", "property": "orbital make-up of the electronic states", "method": {"name": "r²SCAN, with Löwdin's projections of the states", "program": "our DFT code", "known_error": "In our tests on 61 crystals, our DFT code and VASP agreed within 0.05 eV on a centre and 1 point on a share nine times in ten, but another choice of orbitals often changes a share by 10 to 60% of itself, and typically moves a centre by 0.1 eV, or by 0.3 for an early metal's d and 0.7 for a metal's p."}, "notes": ["Our DFT code projects the states on free atoms' orbitals, made orthogonal by Löwdin's method, and our own script averages over energy, so counts and shares are approximate.", "A shell's centre is the mean energy of the middle 80% of its filled states, over all its element's atoms, and its marks are the means around their 10% and 90% points. Its count includes its share of the bonds, so a formally empty shell has one too.", "Energies are from the Fermi level, and states are counted down to −12 eV, or −17 for Ga 4s and Ga 4p. A shell may have gaps between its marks, so its centre is a mean and needn't be a level. Weight in a distant band can pull a mark far out, and the centre too.", "Densities of states are of both spins, and are converged to about 5%, except beside narrow peaks and in dips. Those at the Fermi level are averaged over about 0.1 eV, so beside a steep edge they take in its tail.", "The rest of the states lies in shells that aren't named, such as most elements' outer s, or in no orbital, as between the atoms. Most metals' empty p shells aren't projected on, so their neighbours' counts and shares take in part of that weight.", "The empty d shell of Ca is projected on for the shares, and not for the counts.", "The d shell of Ca is wide enough to take in part of the neighbours' states, so its weight at the Fermi level can be too high.", "These states are calculated without spin–orbit coupling, which would split Ir 5d.", "The remaining notes are on the crystal's structure and ground state.", "The magnetic orders were compared without spin–orbit coupling, which is strong on Ru, and can change which is lowest.", "r²SCAN can give a metal moments that are too large, or that the real one lacks, and can choose the wrong order."], "caution": "The crystal's structure or ground state is in some doubt; see the notes after the results.", "structure": {"origin_choice": 2, "cell": {"a": 4.083, "c": 10.837}, "sites": [["Ca", "2c", 0.25, 0.25, 0.2492], ["Ru", "2a", 0.75, 0.25, 0], ["Ir", "2c", 0.25, 0.25, 0.6327], ["Ga", "2b", 0.75, 0.25, 0.5], ["Ga", "2c", 0.25, 0.25, 0.862]], "relaxed_in": "r²SCAN", "starting_structure": "a calculated one from the Open Quantum Materials Database"}, "values": {"filled_shells": {"Ru 4d": {"electrons_per_atom": 7.4, "centre_eV": -2.11, "lower_mark_eV": -4.1, "upper_mark_eV": -0.7}, "Ir 5d": {"electrons_per_atom": 8.3, "centre_eV": -2.53, "lower_mark_eV": -4.4, "upper_mark_eV": -1.3}, "Ga 4s": {"electrons_per_atom": 1.2, "centre_eV": -6.87, "lower_mark_eV": -9.0, "upper_mark_eV": -2.8}, "Ga 4p": {"electrons_per_atom": 2.2, "centre_eV": -3.19, "lower_mark_eV": -6.5, "upper_mark_eV": -0.8}}, "states_at_the_fermi_level_per_eV_per_atom": 0.45, "mean_states_per_eV_per_atom_in_ranges_from_the_fermi_level": {"−1.5 to 0 eV": 0.67, "−0.3 to 0 eV": 0.43, "0 to 0.3 eV": 0.5, "0 to 1.5 eV": 0.52}, "shares_at_the_fermi_level_percent": {"Ru 4d": 40, "Ga 4p": 24, "Ir 5d": 16, "Ca 3d": 7, "Ga 4s": 4, "the rest": 8}, "states_at_the_fermi_level_per_eV_per_atom_of_its_element": {"Ca 3d": 0.17, "Ru 4d": 0.88, "Ir 5d": 0.37, "Ga 4s": 0.049, "Ga 4p": 0.27}}, "ground_state": {"method": "r²SCAN", "program": "our DFT code", "energy_above_hull_meV_per_atom": 83, "magnetic_order": "ferromagnetic", "kind_of_order_is_decided_in_this_method": false}, "notes_on_the_results": {"notes": ["Within 1.5 eV of the Fermi level the density of states, per eV and atom and averaged over about 0.1 eV, is highest (1.17) at the lower end of that range. Within 1.5 eV of the Fermi level it is lowest (0.43) at −0.10 eV.", "The remaining notes are on the crystal's structure and ground state.", "The magnetic order is undecided, since the lowest states are too close to rank with confidence."]}, "run_times": {"this_property": ["Our DFT code, r²SCAN single point with density of states, 2 runs (10 atoms, 324 k-points, 1,536-point k-mesh for the density of states, spin-polarised): 23 to 57 s each on 16 vCPUs.", "Of these, the runs added for the analysis of the shells (methods run: r²SCAN) used 6.1 vCPU-minutes.", "Of these, the runs added for the analysis of the Fermi level (methods run: r²SCAN) used 15 vCPU-minutes.", "A calculation may also rest on runs that weren't added for it."]}}